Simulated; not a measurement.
{"formula": "ZnS", "space_group": "P3m1", "property": "spin–orbit splittings at the band edges", "method": {"name": "r²SCAN with spin–orbit coupling", "program": "dft", "known_error": "In our tests on 11 semiconductors with no atom heavier than tellurium, r²SCAN's split-off energies were typically 5% under the measured ones (in Carrier and Wei, arXiv:cond-mat/0403409), while its gaps are usually too narrow, and its spin splittings have had only one test against measurement (Sakano et al., arXiv:1205.3005)."}, "notes": ["The bands, and so the gap, were made self-consistent with spin–orbit coupling, with no atom moved.", "The remaining notes are on the crystal's structure and ground state.", "The gap in r²SCAN is typically 20 to 30% too narrow, by our tests."], "structure": {"cell": {"a": 3.81, "c": 56.066}, "sites": [["Zn", "1a", 0, 0, 0], ["Zn", "1a", 0, 0, 0.1112], ["Zn", "1a", 0, 0, 0.2223], ["Zn", "1a", 0, 0, 0.3335], ["Zn", "1a", 0, 0, 0.4446], ["Zn", "1a", 0, 0, 0.5558], ["Zn", "1a", 0, 0, 0.667], ["Zn", "1a", 0, 0, 0.8335], ["Zn", "1b", "1/3", "2/3", 0.0556], ["Zn", "1b", "1/3", "2/3", 0.2779], ["Zn", "1b", "1/3", "2/3", 0.5002], ["Zn", "1b", "1/3", "2/3", 0.7225], ["Zn", "1b", "1/3", "2/3", 0.889], ["Zn", "1c", "2/3", "1/3", 0.1667], ["Zn", "1c", "2/3", "1/3", 0.389], ["Zn", "1c", "2/3", "1/3", 0.6114], ["Zn", "1c", "2/3", "1/3", 0.778], ["Zn", "1c", "2/3", "1/3", 0.9445], ["S", "1a", 0, 0, 0.0416], ["S", "1a", 0, 0, 0.1528], ["S", "1a", 0, 0, 0.2639], ["S", "1a", 0, 0, 0.3751], ["S", "1a", 0, 0, 0.4862], ["S", "1a", 0, 0, 0.5974], ["S", "1a", 0, 0, 0.7086], ["S", "1a", 0, 0, 0.8751], ["S", "1b", "1/3", "2/3", 0.0973], ["S", "1b", "1/3", "2/3", 0.3196], ["S", "1b", "1/3", "2/3", 0.5419], ["S", "1b", "1/3", "2/3", 0.7641], ["S", "1b", "1/3", "2/3", 0.9306], ["S", "1c", "2/3", "1/3", 0.2084], ["S", "1c", "2/3", "1/3", 0.4307], ["S", "1c", "2/3", "1/3", 0.6531], ["S", "1c", "2/3", "1/3", 0.8196], ["S", "1c", "2/3", "1/3", 0.9861]], "relaxed_in": "r²SCAN", "starting_structure": "a calculated one from the Materials Project"}, "values": {"r²SCAN_gap_without_the_coupling_eV": 2.72, "r²SCAN_gap_with_the_coupling_eV": 2.71, "valence_top_at": "Γ", "conduction_bottom_at": "Γ", "valence_spin_splitting_meV": 0, "valence_spin_splitting_coefficient_α_eV_Å": "under 0.05", "conduction_spin_splitting_meV": 0, "conduction_spin_splitting_coefficient_α_eV_Å": "under 0.05"}, "measured": ["Measured on ZnS (zincblende, F-43m): band gap 3.85 eV (19 K, measured value quoted from literature).", "Measured on ZnS (sphalerite, F-43m): band gap 3.6 eV."], "ground_state": {"method": "r²SCAN", "program": "dft", "energy_above_hull_meV_per_atom": 0, "magnetic_order": "none"}, "notes_on_the_results": {"notes": ["Without the coupling, the conduction edge at Γ has three levels within 237 meV. With it, the second pair of levels there lies 222 meV higher than the first, and the third 237 meV higher. The closest fit to one threefold level has a split-off energy of under 1 meV. That doesn't count as a value, since unrelated levels can fit so small an energy by chance.", "Without the coupling, the valence edge isn't a threefold level that lies clear of the other bands, so it gets no split-off energy.", "Spins at the valence edge: the band's two branches lie within 1 meV of each other. Near Γ they have no splitting that is linear in k, or one with a coefficient under 0.05 eV Å. The fit gives about 0.008, which is too small to be resolved here.", "Spins at the conduction edge: the band's two branches lie within 1 meV of each other. Near Γ they have no splitting that is linear in k, or one with a coefficient under 0.05 eV Å."]}, "run_times": {"this_property": ["r²SCAN+SOC single point with band energies (36 atoms, 36 k-points, with a search for the band edges over many further k-points): 2.8 min on 16 vCPUs (AMD EPYC)."]}}